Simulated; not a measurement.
{"formula": "ZrAs", "space_group": "P6_3/mmc", "property": "electric field gradients and quadrupole couplings", "method": {"name": "r²SCAN", "program": "dft", "known_error": "In our tests on 74 crystals, 83 quadrupole couplings of various elements lay typically 10% from the measured ones, and within 25% four times in five, though small ones can be far off."}, "notes": ["The gradients are for atoms at rest. Vzz is the tensor's principal value of largest size. A coupling is the size of eQVzz/h, for the isotope's tabulated quadrupole moment Q (Stone, IAEA, INDC(NDS)-0833, 2021). A site's number counts its element's sites in the structure's order."], "caution": "Some of these results are doubtful; see the notes after them.", "values": {"sites": {"Zr": {"Vzz_1e21_V_per_m2": -3.2, "asymmetry": 0.0, "isotope": "91Zr", "quadrupole_coupling_size_MHz": 13.6, "highest_NQR_line_MHz": 4.08}, "As1": {"Vzz_1e21_V_per_m2": 2.27, "asymmetry": 0.0, "Vzz_axis": "along c", "isotope": "75As", "quadrupole_coupling_size_MHz": 17.0, "highest_NQR_line_MHz": 8.52}, "As2": {"Vzz_1e21_V_per_m2": -0.76, "asymmetry": 0.0, "Vzz_axis": "along c", "isotope": "75As", "quadrupole_coupling_size_MHz": 5.69, "highest_NQR_line_MHz": 2.85}}}, "structure": {"cell": {"a": 3.832, "c": 12.89}, "sites": [["Zr", "4f", "1/3", "2/3", 0.6168], ["As", "2a", 0, 0, 0], ["As", "2c", "1/3", "2/3", 0.25]], "relaxed_in": "r²SCAN", "starting_structure": "a measured one from the Crystallography Open Database"}, "ground_state": {"method": "r²SCAN", "program": "dft", "energy_above_hull_meV_per_atom": 0, "magnetic_order": "none"}, "notes_on_the_results": {"notes": ["By Löwdin's projections, As1's p orbital along the axis of Vzz holds 1.29 electrons, and the two across it 1.30 each on average; As2's p orbital along the axis of Vzz holds 1.32 electrons, and the two across it 1.29 each on average. These counts move charge from anions to cations, so they compare only between sites with like neighbours, and to about 0.03 electron. So small an imbalance says little about the gradient.", "At Zr, a coarser mesh of k-points may change the gradient by up to a quarter, or by 0.04 × 10²¹ V/m² where it is small.", "The remaining notes are on the crystal's structure and ground state.", "Learned potentials relaxed some other structures of this formula and put them higher, and DFT didn't calculate them, so one may still be lower."]}, "run_times": {"this_property": ["r²SCAN single point with electric field gradients (8 atoms, 3,087 k-points): 13 s on 16 vCPUs (AMD EPYC).", "r²SCAN single point with electric field gradients (8 atoms, 1,445 k-points): 10 s on 4 vCPUs (AMD EPYC).", "r²SCAN single point (8 atoms, 676 k-points): 9 s on 4 vCPUs (AMD EPYC).", "Together these used 4.7 vCPU-minutes."]}}